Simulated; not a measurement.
{"formula": "ScTiO3", "space_group": "R-3", "property": "magnetic ordering temperature, exchange couplings and magnons", "method": {"name": "r²SCAN+U (U = 1.4 eV on Ti) fit to collinear orders' energies, with a classical Monte Carlo", "program": "The DFT code and UppASD 6.0.2", "known_error": "On oxides and fluorides with a U it was mostly too low, and came within a quarter of the measured ordering temperature for 7 of 9 in our first test but only 1 of 11 in a second, where it gave 0.1 to 2 times the measured one, and it was far too high for a ferromagnetic iodide."}, "notes": ["The couplings are from the energies of collinear orders, with the relaxed crystal held. 13 runs were made, in cells of up to 20 atoms. The k-meshes have 48 to 98 points.", "The magnons are from linear spin-wave theory without anisotropy.", "The Curie–Weiss temperature is much rougher than an ordering temperature, and can have the wrong sign where couplings compete.", "A coupling's neighbours are the number of such pairs that an atom of its first site has, on average.", "With the same couplings, quantum spins S would have mean-field and Curie–Weiss temperatures (S + 1)/S times as large as these classical ones.", "With a U the couplings and magnons may still be too strong. Classical spins order too low, which can hide that in the temperature.", "The remaining notes are on the crystal's structure and ground state.", "r²SCAN+U can choose the wrong magnetic order, or give one to a crystal that really has none.", "A U can give moments to a compound with one d electron that really has none, as it does the metal SrVO₃, and VO₂, whose ions really pair."], "structure": {"cell": {"a": 5.281, "c": 13.923}, "sites": [["Sc", "6c", 0, 0, 0.1443], ["Ti", "6c", 0, 0, 0.3501], ["O", "18f", 0.005, 0.3061, 0.2522]], "relaxed_in": "r²SCAN+U (U = 1.4 eV on Ti)", "starting_structure": "a calculated one from the Alexandria database"}, "values": {"neel_temperature_K": 22, "mean_field_temperature_K": 40, "curie_weiss_temperature_K": 30, "model_keeps_the_order": true, "magnon_bandwidth_meV": 42, "fastest_magnon_speed_km_per_s": 2.0, "mean_spins_with_what_they_induce_μB": {"Ti": 1.0}, "chief_couplings": [{"pair": "Ti–Ti", "distance_Å": 3.08, "neighbours": 3, "spins": "parallel", "J_meV": 3.44}, {"pair": "Ti–Ti", "distance_Å": 4.17, "neighbours": 1, "spins": "opposed", "J_meV": -0.31}, {"pair": "Ti–Ti", "distance_Å": 5.28, "neighbours": 6, "spins": "parallel", "J_meV": -0.12}, {"pair": "Ti–Ti", "distance_Å": 5.55, "neighbours": 6, "spins": "opposed", "J_meV": -0.22}, {"pair": "Ti–Ti", "distance_Å": 5.95, "neighbours": 3, "spins": "opposed", "J_meV": 0.11}, {"pair": "Ti–Ti", "distance_Å": 6.12, "neighbours": 3, "spins": "parallel", "J_meV": -0.18}]}, "ground_state": {"method": "r²SCAN+U", "program": "dft", "energy_above_hull_meV_per_atom": 33, "magnetic_order": "antiferromagnetic"}, "notes_on_the_results": {"notes": ["They are fitted to E = −Σ J e·e over pairs of unit vectors, so a positive J favours parallel spins. There are 6 couplings, out to 6.1 Å, which take in those of longer bonds. The fit misses the energies by 0.06 meV per spin, where those energies span 11 meV per spin.", "All of one atom's couplings add up to: Ti +10.4 meV. In such a sum each counts as positive where it favours this order. In the model, parallel spins lie 1.3 meV per spin above this order, with the structure held.", "In the model this order is stable against every small turn, so no spiral, canting or other order lies lower."]}, "run_times": {"this_property": ["r²SCAN+U single point, 6 runs (spin-polarised): from 6 s (10 atoms, 98 k-points) to 14 s (20 atoms, 49 k-points) on 4 vCPUs (AMD EPYC), summing to 58 s.", "r²SCAN+U single point, 7 runs (20 atoms, 48 k-points, spin-polarised): 10 to 25 s each on 16 vCPUs (AMD EPYC), summing to 94 s.", "UppASD, classical Heisenberg Monte Carlo temperature scan with the model's ground state and spin waves (4 spins and 44 couplings per cell, supercells of some thousands of spins): 27 s on 16 vCPUs (AMD EPYC).", "Together these used 36 vCPU-minutes."]}}